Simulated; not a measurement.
{"formula": "ZnMn2GaO6", "space_group": "P1", "property": "phonon spectrum", "method": {"name": "harmonic phonons by finite displacements in r²SCAN+U", "program": "The DFT code for the forces and phonopy 4.13 for the dynamical matrices, with our own scripts for the force constants, their interpolation and the sums", "known_error": "In our tests of r²SCAN on magnetic insulators, mostly with a U, the highest optical frequency at Γ, without any longitudinal shift, was typically 1% from the measured one and at worst 35% (17 crystals), and the entropy, which lacks the spins' part, up to 22% too low (4). Those tests had phonopy's usual interpolation, and not this one, which hasn't been tested against measurement. It's least sure for the softest sound waves, which it can make too stiff or too soft, and so for the displacements, above all in layers, chains or molecules."}, "notes": ["The force constants are from frozen waves at 8 distinct wavevectors, on a superlattice that is at least 9 Å across.", "On a superlattice under 10 Å across the displacements may be off by 5% or more, since it has few of the long waves on which they rest.", "The sums over the modes are given whether or not the crystal survives to each temperature, and leave out anharmonicity, thermal expansion and the spins' part.", "An instability between the calculated wavevectors could be missed, as could a weak one to a uniform strain.", "The Debye temperature is that of a Debye spectrum with the same mean frequency, and can lie far from the usual one, which rests on the sound waves.", "Wavevectors q are in the reciprocal axes of the conventional cell.", "The remaining notes are on the crystal's structure and ground state.", "In our tests on oxides, the gap in r²SCAN with a U missed measured ones by 0.5 eV on average, and was about as often too wide as too narrow.", "r²SCAN+U can choose the wrong magnetic order, or give one to a crystal that really has none."], "caution": "Some of these results are doubtful; see the notes after them.", "values": {"has_imaginary_modes": false, "highest_frequency_cm-1": 679, "optical_frequencies_at_gamma_cm-1": [131, 190, 200, 201, 235, 246, 265, 292, 304, 322, 327, 364, 378, 399, 419, 445, 458, 474, 496, 501, 535, 539, 547, 593, 609, 634, 657], "frequencies_at_zone_boundary_cm-1": {"q = (0, 0, 1/2)": [92, 108, 135, 140, 151, 180, 241, 253, 271, 273, 289, 306, 322, 350, 358, 364, 389, 406, 435, 460, 479, 496, 527, 556, 569, 578, 595, 614, 649, 666], "q = (1/2, 1/2, 0)": [104, 122, 132, 142, 160, 179, 209, 232, 267, 276, 290, 295, 317, 334, 361, 366, 395, 405, 432, 450, 487, 494, 518, 530, 558, 566, 617, 634, 654, 678], "q = (0, 1/2, 1/2)": [107, 126, 135, 146, 165, 185, 217, 234, 257, 281, 291, 300, 319, 330, 350, 370, 399, 427, 438, 463, 475, 490, 526, 530, 540, 564, 626, 634, 644, 660], "q = (1/2, 0, 1/2)": [107, 137, 143, 153, 169, 202, 218, 222, 233, 249, 281, 300, 330, 346, 363, 371, 393, 409, 451, 462, 491, 511, 528, 551, 556, 563, 591, 618, 636, 670], "q = (1/2, 0, 0)": [111, 126, 134, 142, 156, 179, 219, 251, 263, 269, 290, 305, 326, 330, 351, 373, 397, 409, 434, 467, 479, 493, 521, 526, 552, 567, 601, 640, 648, 663], "q = (0, 1/2, 0)": [113, 141, 151, 155, 174, 190, 205, 220, 222, 261, 282, 294, 337, 354, 369, 381, 394, 397, 447, 458, 481, 506, 521, 550, 556, 573, 585, 630, 636, 662], "q = (1/2, 1/2, 1/2)": [120, 124, 139, 152, 166, 199, 214, 215, 237, 265, 282, 316, 323, 340, 364, 379, 391, 422, 437, 469, 488, 498, 523, 552, 557, 579, 596, 608, 654, 657]}, "dispersion_cm-1": {"(ζ, 0, 0)": {"ζ = 0": [0, 0, 0, 131, 190, 200, 201, 235, 246, 265, 292, 304, 322, 327, 364, 378, 399, 419, 445, 458, 474, 496, 501, 535, 539, 547, 593, 609, 634, 657], "ζ = 1/4*": [67, 81, 125, 141, 176, 184, 209, 215, 256, 279, 294, 308, 323, 347, 356, 376, 395, 412, 441, 454, 480, 500, 521, 526, 550, 558, 580, 620, 645, 661], "ζ = 1/2": [111, 126, 134, 142, 156, 179, 219, 251, 263, 269, 290, 305, 326, 330, 351, 373, 397, 409, 434, 467, 479, 493, 521, 526, 552, 567, 601, 640, 648, 663]}, "(0, ζ, 0)": {"ζ = 0": [0, 0, 0, 131, 190, 200, 201, 235, 246, 265, 292, 304, 322, 327, 364, 378, 399, 419, 445, 458, 474, 496, 501, 535, 539, 547, 593, 609, 634, 657], "ζ = 1/4*": [80, 92, 128, 141, 172, 185, 200, 224, 245, 272, 292, 301, 327, 350, 366, 384, 394, 405, 448, 465, 472, 502, 518, 525, 551, 574, 587, 611, 635, 664], "ζ = 1/2": [113, 141, 151, 155, 174, 190, 205, 220, 222, 261, 282, 294, 337, 354, 369, 381, 394, 397, 447, 458, 481, 506, 521, 550, 556, 573, 585, 630, 636, 662]}, "(0, 0, ζ)": {"ζ = 0": [0, 0, 0, 131, 190, 200, 201, 235, 246, 265, 292, 304, 322, 327, 364, 378, 399, 419, 445, 458, 474, 496, 501, 535, 539, 547, 593, 609, 634, 657], "ζ = 1/4*": [55, 65, 121, 140, 169, 180, 210, 244, 261, 272, 296, 309, 325, 342, 363, 372, 385, 416, 445, 460, 475, 496, 515, 539, 551, 572, 595, 612, 624, 669], "ζ = 1/2": [92, 108, 135, 140, 151, 180, 241, 253, 271, 273, 289, 306, 322, 350, 358, 364, 389, 406, 435, 460, 479, 496, 527, 556, 569, 578, 595, 614, 649, 666]}}, "density_of_states": {"bin_width_cm-1": 40, "percent_of_modes": [0, 1, 4, 9, 7, 6, 6, 7, 8, 8, 5, 6, 7, 8, 6, 6, 5]}, "mean_frequency_cm-1": 373, "mean_frequency_by_element_cm-1": {"Zn": 177, "Mn": 305, "Ga": 229, "O": 453}, "debye_temperature_of_the_mean_frequency_K": 716, "widest_gap_cm-1": 0, "zero_point_energy_meV_per_atom": 69.5, "vibrational_free_energy_meV_per_atom": {"50 K": 69, "100 K": 68, "200 K": 61, "298 K": 48, "600 K": -31, "1000 K": -190}, "vibrational_entropy_J_per_K_mol_atoms": {"50 K": 0.6, "100 K": 3.2, "200 K": 10.3, "298 K": 17.0, "600 K": 31.8, "1000 K": 44.0}, "isochoric_heat_capacity_J_per_K_mol_atoms": {"50 K": 1.8, "100 K": 6.4, "200 K": 14.4, "298 K": 18.8, "600 K": 23.1, "1000 K": 24.2}, "isochoric_specific_heat_at_298_K_J_per_g_K": 0.55, "mean_on_site_force_constant_N_per_m": {"Zn": 151, "Mn": 358, "Ga": 267, "O": 212}, "rms_displacement_along_one_axis_at_298_K_Å": {"Zn": 0.077, "Mn": 0.057, "Ga": 0.063, "O": 0.071}, "rms_displacement_along_one_axis_at_0_K_Å": {"Zn": 0.042, "Mn": 0.036, "Ga": 0.036, "O": 0.052}, "rms_displacement_by_axis_at_298_K_Å": {"Zn": {"a": 0.071, "b": 0.068, "c": 0.08}, "Mn": {"a": 0.056, "b": 0.056, "c": 0.056}, "Ga": {"a": 0.061, "b": 0.062, "c": 0.063}, "O": {"a": 0.069, "b": 0.068, "c": 0.071}}}, "structure": {"cell": {"a": 4.926, "b": 5.023, "c": 5.25, "alpha": 116.25, "beta": 89.98, "gamma": 118.61}, "sites": [["Zn", "1a", 0, 0, 0], ["Mn", "1a", 0.2701, 0.5363, 0.8354], ["Mn", "1a", 0.7782, 0.5542, 0.3584], ["Ga", "1a", 0.4775, 0.9546, 0.4499], ["O", "1a", 0.0602, 0.7175, 0.1374], ["O", "1a", 0.1692, 0.7248, 0.6263], ["O", "1a", 0.4066, 0.4644, 0.1389], ["O", "1a", 0.5422, 0.4151, 0.6179], ["O", "1a", 0.6732, 0.0879, 0.1572], ["O", "1a", 0.8593, 0.0189, 0.6206]], "relaxed_in": "r²SCAN+U (U = 1.7 eV on Mn)", "starting_structure": "a calculated one from the Alexandria database"}, "ground_state": {"method": "r²SCAN+U", "program": "dft", "energy_above_hull_meV_per_atom": 56, "magnetic_order": "ferromagnetic"}, "notes_on_the_results": {"notes": ["For the interpolation, each force constant is shared among its pair's periodic images, with weights that fall as the seventh power of their distance, and the shares are then adjusted to meet Born and Huang's conditions of rotational invariance and zero stress. That leaves the modes at the superlattice's own wavevectors as they were calculated.", "With so small a gap the electrons are smeared by 0.15 eV, as a metal's are, which can put some of them across it.", "The band gap in r²SCAN+U is too small for Born charges, so the LO–TO splitting is left out near Γ, and the top of each band of modes may be too low. So may the highest frequency, and any gap between the bands may be too wide or not be real.", "The zone's boundary is listed only where a wave doubles the cell. The softest mode there has 34% of its kinetic energy on Ga, 29% on O, 22% on Mn and 15% on Zn. Ga moves furthest.", "The spectrum has no gap wider than 6 cm⁻¹.", "The forces are those of its calculated ferromagnetic order at 0 K.", "The dispersion's lines are in the reciprocal axes of the conventional cell, and run from Γ up to the wave that doubles the primitive cell. A point with * is interpolated, which is least sure for the lowest branches, and can make a real mode imaginary, or an imaginary one real. On a superlattice under 10 Å across, a low mode with * can be off by half or more, as one was in our test of HfVGe. Without the LO–TO splitting, its longitudinal modes may be too low at ζ = 0, and any interpolated point is less sure.", "The remaining notes are on the crystal's structure and ground state.", "The gap depends on the magnetic order: on the k-points of the final runs in r²SCAN+U, an order with opposed spins at +9.2 meV per Mn has a gap about 0.5 eV wider than the given order's."]}, "run_times": {"this_property": ["r²SCAN+U single point, 280 runs (spin-polarised): from 21 s (10 atoms, 768 k-points) to 2.5 min (20 atoms, 384 k-points) on 16 vCPUs, summing to 5.0 h.", "phonopy, phonon spectrum and thermal properties from given force constants (10 atoms): 2 s on 4 vCPUs (AMD EPYC).", "phonopy, phonon spectrum and thermal properties from given force constants (10 atoms): 5 s on 1 vCPU (Intel Xeon).", "phonopy, phonon density of states from given force constants (10 atoms): 2 s on 1 vCPU (Intel Xeon).", "phonopy, phonon dispersion from given force constants (10 atoms): 1 s on 1 vCPU (Intel Xeon).", "Together these used 80 vCPU-hours."]}}